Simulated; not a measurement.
{"formula": "La2Ir4AuSb3", "space_group": "P-4m2", "property": "electric field gradients and quadrupole couplings", "method": {"name": "r²SCAN", "program": "dft", "known_error": "These runs use's own PAW data, which differ from the ground state's."}, "notes": ["The gradients are for atoms at rest. Vzz is the tensor's principal value of largest size. A coupling is the size of eQVzz/h, for the isotope's tabulated quadrupole moment Q (Stone, IAEA, INDC(NDS)-0833, 2021). A site's number counts its element's sites in the structure's order.", "Spin–orbit coupling is left out, which can move the gradients at and beside Ir, Au and Sb. In our tests it moved some heavy elements' by next to nothing, and Bi's in Bi₂Se₃ by over half."], "values": {"sites": {"La": {"Vzz_1e21_V_per_m2": 5.3, "asymmetry": 0.0, "isotope": "139La", "quadrupole_coupling_size_MHz": 26.4, "highest_NQR_line_MHz": 5.65}, "Ir1": {"Vzz_1e21_V_per_m2": -12.7, "asymmetry": 0.0, "isotope": "191Ir", "quadrupole_coupling_size_MHz": 250, "highest_NQR_line_MHz": 125}, "Ir2": {"Vzz_1e21_V_per_m2": -11.8, "asymmetry": 0.0, "isotope": "191Ir", "quadrupole_coupling_size_MHz": 233, "highest_NQR_line_MHz": 117}, "Ir3": {"Vzz_1e21_V_per_m2": 11.9, "asymmetry": 0.76, "isotope": "191Ir", "quadrupole_coupling_size_MHz": 234, "highest_NQR_line_MHz": 128}, "Au": {"Vzz_1e21_V_per_m2": 2.34, "asymmetry": 0.0, "Vzz_axis": "along c", "isotope": "197Au", "quadrupole_coupling_size_MHz": 31.0, "highest_NQR_line_MHz": 15.5}, "Sb1": {"Vzz_1e21_V_per_m2": -3.0, "asymmetry": 0.0, "isotope": "121Sb", "quadrupole_coupling_size_MHz": 39.4, "highest_NQR_line_MHz": 11.8}, "Sb2": {"Vzz_1e21_V_per_m2": -9.59, "asymmetry": 0.19, "isotope": "121Sb", "quadrupole_coupling_size_MHz": 126, "highest_NQR_line_MHz": 37.5}}}, "structure": {"cell": {"a": 4.403, "c": 11.032}, "sites": [["La", "2g", 0, 0.5, 0.2606], ["Ir", "1a", 0, 0, 0], ["Ir", "1b", 0.5, 0.5, 0], ["Ir", "2g", 0, 0.5, 0.6379], ["Au", "1c", 0.5, 0.5, 0.5], ["Sb", "1d", 0, 0, 0.5], ["Sb", "2g", 0, 0.5, 0.8668]], "relaxed_in": "r²SCAN", "starting_structure": "a calculated one from the Alexandria database"}, "ground_state": {"method": "r²SCAN", "program": "dft", "energy_above_hull_meV_per_atom": 64, "magnetic_order": "none"}, "notes_on_the_results": {"notes": ["By Löwdin's projections in the DFT code, Au's d orbitals hold 9.63 electrons, and dxy + dx²−y² − (dxz + dyz)/2 − dz² is 0.00, with z along the axis of Vzz. These counts move charge from anions to cations, so they compare only between sites with like neighbours, and to about 0.03 electron. A positive imbalance makes Vzz more positive, but uneven p orbitals, which aren't counted, often outweigh it.", "The gradient at Au is less sure than the known error says. Those of linear gold(I) were 11 to 38% too small, and those of square-planar gold(III) up to 1.9 mm/s off, most of all where the measured one is near zero.", "The gradient at Ir1, Ir2 and Ir3 is less sure than the known error says.", "At La, Ir1, Ir2, Ir3, Sb1 and Sb2, a coarser mesh of k-points may change the gradient by up to a quarter, or by 0.04 × 10²¹ V/m² where it is small."]}, "run_times": {"this_property": ["r²SCAN single point with electric field gradients (10 atoms, 1,960 k-points): 4.7 min on 4 vCPUs (Intel Xeon).", "r²SCAN single point with electric field gradients on a coarser k-mesh as a check (10 atoms, 800 k-points): 2.0 min on 4 vCPUs (Intel Xeon).", "r²SCAN single point (10 atoms, 384 k-points): 78 s on 4 vCPUs (Intel Xeon).", "Together these used 32 vCPU-minutes."]}}